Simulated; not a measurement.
{"formula": "RbAgSe3", "space_group": "C2/c", "property": "Bader charges", "method": {"name": "r²SCAN+rVV10, with Bader's analysis of the density", "program": "our DFT code", "known_error": "In our tests on over 100 crystals, our DFT code's and VASP's mean charges of an element differed by 0.01 e in the median, and by about 0.3 e at most, in perchlorates, where our DFT code's match a calculation with all the electrons."}, "notes": ["Sites are numbered by element in the order of the structure's list, and are given only where an element's atoms differ by 0.05 e or more.", "A Bader charge is not an oxidation state: in a salt it's usually smaller, and in an alloy it also counts how the atoms share the space.", "Our own script averages the atoms' charges, and gives any maximum of the density on a bond between two like atoms of a non-metal or metalloid to those atoms.", "The remaining notes are on the crystal's structure and ground state.", "r²SCAN+rVV10 puts Cu's and Ag's filled d levels too high, so such a compound's gap is typically 0.6 to 1.1 eV too narrow, and can close."], "structure": {"cell": {"a": 6.541, "b": 11.874, "c": 7.79, "beta": 105.54}, "sites": [["Rb", "4e", 0, 0.1668, 0.25], ["Ag", "4e", 0, 0.4568, 0.25], ["Se", "4e", 0, 0.8032, 0.25], ["Se", "8f", 0.2414, 0.4237, 0.0554]], "relaxed_in": "r²SCAN+rVV10", "starting_structure": "a calculated one from the Alexandria database"}, "values": {"mean_charges_e": {"Rb": 0.82, "Ag": 0.25, "Se": -0.36}, "charges_of_unlike_sites_e": {"Se1": -0.18, "Se2": -0.44}, "mean_basin_volumes_Å3": {"Rb": 28.3, "Ag": 24.3, "Se": 31.1}}, "ground_state": {"method": "r²SCAN+rVV10", "program": "our DFT code", "energy_above_hull_meV_per_atom": 37, "magnetic_order": "none"}, "run_times": {"this_property": ["Our DFT code, r²SCAN+rVV10 single point with Bader charges (10 atoms, 180 k-points): 18 s on 16 vCPUs (Intel Xeon)."]}}